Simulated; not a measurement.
{"formula": "CuMg30AlO32", "space_group": "P4/mmm", "property": "spin–orbit splittings at the band edges", "method": {"name": "r²SCAN with spin–orbit coupling", "program": "dft", "known_error": "In our tests on 11 semiconductors with no atom heavier than tellurium, r²SCAN's split-off energies were typically 5% under the measured ones (in Carrier and Wei, arXiv:cond-mat/0403409), while its gaps are usually too narrow, and its spin splittings have had only one test against measurement (Sakano et al., arXiv:1205.3005)."}, "notes": ["The bands, and so the gap, were made self-consistent with spin–orbit coupling, with no atom moved.", "The crystal has an inversion, which with time reversal keeps every level twofold, so no band's spins are split.", "But for a few atoms, the crystal's cell is nearly 32 copies of a smaller one. The smaller cell's bands and phonon branches are folded into this one's zone, so a gap may be direct, or a state or mode lie at Γ, only by that folding.", "The remaining notes are on the crystal's structure and ground state.", "r²SCAN binds monovalent Cu in oxides too weakly against divalent Cu and the metal, by about 0.1 eV for each Cu atom in our test against measurement. So it makes Cu₂O unstable against CuO and Cu, though the real one is stable.", "r²SCAN puts Cu's and Ag's filled d levels too high, so such a compound's gap is typically 0.8 to 1.5 eV too narrow, and can close."], "caution": "The crystal's structure or ground state is in some doubt; see the notes after the results.", "structure": {"cell": {"a": 8.411, "c": 8.4}, "sites": [["Cu", "1a", 0, 0, 0], ["Mg", "1b", 0, 0, 0.5], ["Mg", "1d", 0.5, 0.5, 0.5], ["Mg", "2e", 0, 0.5, 0.5], ["Mg", "2f", 0, 0.5, 0], ["Mg", "4j", 0.2463, 0.2463, 0], ["Mg", "4k", 0.2488, 0.2488, 0.5], ["Mg", "8s", 0.2471, 0, 0.2478], ["Mg", "8t", 0.2484, 0.5, 0.2501], ["Al", "1c", 0.5, 0.5, 0], ["O", "2g", 0, 0, 0.2615], ["O", "2h", 0.5, 0.5, 0.2363], ["O", "4i", 0, 0.5, 0.2499], ["O", "4l", 0.2658, 0, 0], ["O", "4m", 0.2526, 0, 0.5], ["O", "4n", 0.2673, 0.5, 0], ["O", "4o", 0.2532, 0.5, 0.5], ["O", "8r", 0.2505, 0.2505, 0.2494]], "relaxed_in": "r²SCAN", "starting_structure": "a calculated one from the Materials Project"}, "values": {"r²SCAN_gap_without_the_coupling_eV": 1.84, "r²SCAN_gap_with_the_coupling_eV": 1.82, "valence_top_at": "A", "conduction_bottom_at": "Γ", "valence_spin_splitting_meV": 0, "valence_spin_splitting_coefficient_α_eV_Å": 0, "conduction_spin_splitting_meV": 0, "conduction_spin_splitting_coefficient_α_eV_Å": 0}, "ground_state": {"method": "r²SCAN", "program": "dft", "energy_above_hull_meV_per_atom": 31, "magnetic_order": "none"}, "notes_on_the_results": {"notes": ["Without the coupling, neither edge is a threefold level that lies clear of the other bands, so no split-off energy is given.", "The remaining notes are on the crystal's structure and ground state.", "Another structure of this formula, one from the Materials Project in space group P4/mmm too but with its atoms arranged differently, lies 6 meV per atom below the crystal."]}, "run_times": {"this_property": ["r²SCAN+SOC single point with band energies (64 atoms, 3×3×3 k-mesh, with a search for the band edges over many further k-points): 49 s on 16 vCPUs (AMD EPYC)."]}}